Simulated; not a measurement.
{"formula": "C6H8ClCuN2", "space_group": "C2/c", "property": "surface energy and band edges", "of": {"face": "(1 1 0)", "termination": "Cl (out of CuH3Cl), with 2 H (out of 3 H) at 1.04 Å, H (out of 3 H) at 1.28 Å, CH3 at 1.87 Å, C at 2.10 Å, CuH3 (out of CuH3Cl) at 2.30 Å and C2Cl at 2.55 Å beneath it as cut"}, "method": {"name": "r²SCAN+rVV10 on a slab", "program": "dft"}, "notes": ["The cut isn't flat, but goes round some atoms.", "The cut breaks 1.8 Cu–Cl (2.48 Å) bonds per nm², for the two new faces together.", "The slab is bare and stoichiometric. A learned potential (PET-OMat) chose its cut and starting positions, from which r²SCAN+rVV10 relaxed it.", "The remaining notes are on the crystal's structure and ground state.", "r²SCAN binds monovalent Cu in halides too weakly against divalent Cu and the metal, by 0.3 to 0.5 eV for each Cu atom in our tests against measurement. So it makes the real CuCl, CuBr and CuI unstable, and halides with less Cu too stable.", "r²SCAN+rVV10 puts Cu's and Ag's filled d levels too high, so such a compound's gap is typically 0.6 to 1.1 eV too narrow, and can close."], "caution": "Some of these results are doubtful; see the notes after them.", "structure": {"cell": {"a": 18.705, "b": 6.97, "c": 12.394, "beta": 118.03}, "sites": [["N", "8f", 0.1305, 0.0889, 0.0436], ["N", "8f", 0.1385, 0.061, 0.7577], ["H", "8f", 0.0083, 0.2374, 0.0888], ["H", "8f", -0.007, 0.3233, 0.6074], ["H", "8f", 0.0378, 0.0787, 0.3493], ["H", "8f", 0.0816, 0.3972, 0.7406], ["H", "8f", 0.0706, 0.4462, 0.5929], ["H", "8f", 0.0851, 0.2983, 0.4173], ["H", "8f", 0.196, 0.3192, 0.1497], ["H", "8f", 0.2014, 0.189, 0.3413], ["Cu", "8f", 0.1623, 0.1529, 0.9181], ["C", "8f", 0.049, 0.1787, 0.4232], ["C", "8f", 0.0589, 0.3412, 0.6482], ["C", "8f", 0.0937, 0.0777, 0.5423], ["C", "8f", 0.0985, 0.1547, 0.6504], ["C", "8f", 0.168, 0.1835, 0.1507], ["C", "8f", 0.1714, 0.1111, 0.2559], ["Cl", "8f", 0.1996, 0.4784, 0.9585]], "relaxed_in": "r²SCAN+rVV10", "starting_structure": "a measured one from the Crystallography Open Database", "slab": {"atoms": 144, "thickness_A": 12.8, "surface_cell": {"a": 9.98, "b": 12.39, "gamma": 63.9}}}, "values": {"surface_energy_J_per_m2": null, "ionisation_energy_eV": null, "electron_affinity_eV": null}, "ground_state": {"method": "r²SCAN+rVV10", "program": "dft", "energy_above_hull_meV_per_atom": 190, "magnetic_order": "none"}, "notes_on_the_results": {"notes": ["More than 3.5 Å below the face, neighbouring atoms move 0.7 Å against each other as the slab relaxes, so it may no longer be a piece of this crystal. So its figures are unreliable, and none is given as a value.", "The remaining notes are on the crystal's structure and ground state.", "Its volume ends 5% smaller than in the measured structure from which it began. The calculation leaves out thermal and zero-point expansion."], "on_the_method": {"known_error": "None applies, since it gives no value."}}, "run_times": {"this_property": ["The learned potential PET-OMat, first guess at the structure, which DFT may not use (72 atoms): 28 s on 4 vCPUs (AMD EPYC).", "The learned potential PET-OMat, screening and relaxations of candidate slabs, 6 runs: from 9 s (at most 128 atoms) to 16 min (at most 200 atoms, 6 faces) on 16 vCPUs, summing to 30 min.", "r²SCAN+rVV10 relaxation in a fixed cell, 9 runs (cell with vacuum): from 35 s (144 atoms, 6 k-points, 7 steps) to 4.3 min (144 atoms, 4 k-points, 22 steps) on 16 vCPUs, summing to 22 min.", "r²SCAN+rVV10 single point, 15 runs: from 10 s (144 atoms, 2 k-points, cell with vacuum) to 4.2 min (216 atoms, 6 k-points, cell with vacuum) on 16 vCPUs, summing to 15 min.", "r²SCAN+rVV10 single point with band energies, 6 runs: from 10 s (72 atoms, 30 k-points, bands at 1 k-point) to 4.2 min (216 atoms, 6 k-points, bands at 14 k-points, cell with vacuum) on 16 vCPUs, summing to 11 min.", "HSE06 single point with band energies (72 atoms, 16 k-points, bands at 1 k-point): 30 s on 32 vCPUs (AMD EPYC).", "HSE06 single point, 3 runs (144 atoms, 2 k-points, cell with vacuum): 53 s to 2.9 min each on 16 vCPUs, summing to 4.9 min.", "Together these used 22 vCPU-hours.", "These runs were for 5 cuts of its faces together."]}}